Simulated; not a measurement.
{"formula": "Cu3NiS4", "space_group": "I-42m", "property": "magnetic ordering temperature, exchange couplings and magnons", "method": {"name": "r²SCAN linear response, with a classical Monte Carlo", "program": "The DFT code and UppASD 6.0.2"}, "notes": ["The spins are turned slightly, with all the electrons free to relax, and the energy is mapped on E = −Σ J e·e over pairs of unit vectors, so a positive J favours parallel spins.", "The model leaves out anisotropy, which can hold a collinear order against a small gain.", "The Curie–Weiss temperature is much rougher than an ordering temperature, and can have the wrong sign where couplings compete.", "A coupling's neighbours are the number of such pairs that an atom of its first site has, on average.", "The remaining notes are on the crystal's structure and ground state.", "Without a U, r²SCAN can turn an insulating sulfide or selenide with moments into a metal, as r²SCAN did GaV₄S₈ in our tests, though most such metals had no gap in HSE06 either.", "r²SCAN can give a metal moments that are too large, or that the real one lacks, and can choose the wrong order."], "caution": "Some of these results are doubtful; see the notes after them.", "structure": {"cell": {"a": 5.167, "c": 10.228}, "sites": [["Cu", "2a", 0, 0, 0], ["Cu", "4d", 0, 0.5, 0.25], ["Ni", "2b", 0, 0, 0.5], ["S", "8i", 0.2443, 0.2443, 0.3776]], "relaxed_in": "r²SCAN", "starting_structure": "a calculated one from the Alexandria database"}, "values": {"curie_temperature_K": null, "mean_field_temperature_K": null, "curie_weiss_temperature_K": 97, "model_keeps_the_order": false, "magnon_bandwidth_meV": null, "mean_spins_with_what_they_induce_μB": {"Ni": 1.51}, "chief_couplings": [{"pair": "Ni–Ni", "distance_Å": 5.17, "neighbours": 4, "J_meV": 1.35}, {"pair": "Ni–Ni", "distance_Å": 6.28, "neighbours": 8, "J_meV": 5.08}, {"pair": "Ni–Ni", "distance_Å": 7.31, "neighbours": 4, "J_meV": -2.28}, {"pair": "Ni–Ni", "distance_Å": 9.64, "neighbours": 16, "J_meV": 0.75}, {"pair": "Ni–Ni", "distance_Å": 10.23, "neighbours": 2, "J_meV": -1.78}, {"pair": "Ni–Ni", "distance_Å": 12.09, "neighbours": 8, "J_meV": -1.98}, {"pair": "Ni–Ni", "distance_Å": 17.84, "neighbours": 8, "J_meV": -0.87}]}, "ground_state": {"method": "r²SCAN", "program": "dft", "energy_above_hull_meV_per_atom": 21, "magnetic_order": "ferromagnetic", "kind_of_order_is_decided_in_this_method": false}, "notes_on_the_results": {"notes": ["In this calculation it is a metal.", "All of one atom's couplings add up to: Ni +25.0 meV. The model fades them out between 12 and 24 Å, and each sum is of the faded ones, though the chief couplings are given whole.", "Cooled in UppASD, the model ends in a spiral with a period of about 21 Å, 7.7 meV per spin below this order. That gain is 38.1% of the cooled state's energy. In that state the Ni–Ni pairs at 9.64 Å that are parallel in this order have a mean cosine of 0.00, and the Ni–Ni pairs at 12.09 Å that are parallel in this order have a mean cosine of −0.71.", "In a classical Monte Carlo (UppASD) the cooled state orders at 110 K, against 153 K in mean field. Since that state isn't the collinear order that was calculated, neither of its temperatures is given as a value. Couplings from small turns may not hold so far from the calculated order, so they suggest only that turning some spins would lower it.", "The response is on a k-mesh of 864 points, with a smearing of 0.1 eV.", "A metal's distant couplings converge slowly. In our test on 142 metals of up to 16 atoms, by the force theorem, a k-mesh 1.5 times as fine, with the couplings faded out by 36 Å, changed the mean-field temperature by a median 1%. It changed those stiffnesses and magnon speeds that we would give as values by a median 3%, and one in ten by over 14%, and it reversed the order's stability against small turns in 9 of the metals.", "The remaining notes are on the crystal's structure and ground state.", "The magnetic order is undecided, since the lowest states are too close to rank with confidence."]}, "run_times": {"this_property": ["r²SCAN single point (8 atoms, 128 k-points, spin-polarised, light settings): 19 s on 4 vCPUs (AMD EPYC).", "r²SCAN single point with exchange couplings (8 atoms, 864 k-points, spin-polarised): 13 min on 8 vCPUs (Intel Xeon).", "UppASD, classical Heisenberg Monte Carlo temperature scan with the model's ground state (1 spin and 224 couplings per cell, supercells of some thousands of spins): 6.9 min on 2 vCPUs (AMD EPYC).", "Together these used 2.0 vCPU-hours."]}}